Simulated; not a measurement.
{"what": "the Si 2p XPS line, atom by atom", "series": ["the Si 2p line in this stack, by the atom's bonds and depth, with typical atoms of the commonest and the most unlike bondings", "the core lines of orthorhombic Hf₀.₅Zr₀.₅O₂(100) on amorphous SiO₂ and of stacks of the same bonding, by the share of Zr among Hf and Zr"], "stack": "orthorhombic HfO₂(100) on amorphous SiO₂", "model": "The clean cell has 261 atoms and is 11.3 × 11.3 Å in the plane. It repeats 13 Å of orthorhombic HfO₂ and 13 Å of amorphous SiO₂, with no vacuum. The periodic stack has 13 Å of orthorhombic HfO₂(100), at its own lattice, and 13 Å of amorphous SiO₂, with two abrupt interfaces and no hydrogen. The crystal's longest axis is normal to the interfaces, so it is polarised along them, and not across them. The glass was melted and quenched between the crystal's faces, with springs to keep the crystal whole, on the learned potential NEP89, and then annealed on the learned potential PET-MAD, while a restraint kept the layers from polarising along the normal. This one was chosen from 8 that r²SCAN relaxed, by their energies, gaps, built-in fields and odd coordinations. r²SCAN aged it by keeping whichever of 210 local disturbances lowered it, and relaxed its atoms and its period. It is one model of many possible local structures.", "method": "XPS binding energies by ΔSCF in VASP 6.6.1, with plane waves to 420 eV and PAW potentials, in the screened hybrid HSE06, the meta-GGA r²SCAN and the GGA PBEsol, each self-consistent. A binding energy is the total energy with one core electron taken from one atom, less the ground state's, with the atoms held. The valence electrons relax about the hole. The hole is spherical and has no spin, and the other core electrons are frozen, so there are no multiplets, spin–orbit splittings, satellites or widths. The structures were relaxed beforehand in our DFT code's HSE06. The runs have the one k-point (¼, ¼, ¼). The electron leaves the cell, and the hole's periodic images are removed by this study's own solution of Komsa and Pasquarello's model, with the layers' calculated optical permittivities. That leaves a lone hole at its nearest interface, with the thick layer on each side going on for ever, and with any layer of under 8.5 Å between them as it is. No layer has free carriers. The PAW files are Hf_sv_GW, O and Si_GW. VASP's warning from BRMIX comes once, as a charged cell's run starts from neutral atoms' densities, and is harmless there. Where mixing didn't settle, a run went on by direct minimisation, and any error from FEXCP is that first try's.", "known_errors": "Against measurements, this study's HSE06 values (r²SCAN's at metals) were off on average by 0.32 eV (28.4%) in 55 shifts of atoms at interfaces or defects (with the right sign in 50 of the 51 of 0.3 eV or more), 0.33 eV (12.1%) in 16 shifts between layers (with the right sign in 16 of the 16 of 0.3 eV or more) and 0.42 eV (42% of a typical shift of 1 eV) in 38 lines counted from another element's or from a metal's Fermi level. Our marks are 25% with nine right signs in ten for each of the first two groups, and 0.5 eV for the third. By those, the first misses. Without GeO₂'s values, whose miss led us to change Ge's PAW file, the first group was 0.29 eV (26.6%) off, and the first misses. 49 more measured values have no calculated one. A measured peak's assignment to a bonding is itself often inferred, and some were measured on another shell, as Ga's and Ge's 3d. Of the shifts in the first two groups, Si's 36 were 0.20 eV (10.8%) off. As a test of the frozen core, HSE06's shifts between gas molecules were set against all-electron ΔSCF in PySCF: Si 2p was, on average over 5 shifts, 0.26 eV (12%) too large. In r²SCAN, a cell of twice the area moved six shifts in three clean stacks by up to 0.04 eV (4% of a shift of 1 eV), and a 4 × 4 mesh of k-points by up to 0.01. A shift between two layers includes this model's interface dipole. Its error can only be judged from the band offsets, which have the functional's own error too. In our DFT code's HSE06 its barrier for holes from orthorhombic HfO₂ into amorphous SiO₂, as a mean over its interfaces, is 0.52 eV (52%) under the median of 2 laboratories' measurements.", "conventions": "A shift is positive where the binding energy is higher, and counts from a layer's mean line in the clean stack: Si 2p from that of the amorphous SiO₂. A mean line is that of the layer's regular inner atoms, with their mean initial state and the mean screening of up to three of them. A shift's initial-state part is that of the core's Kohn–Sham level in the ground state, and its final-state part is the rest, which comes from how the hole is screened. Each binding energy is calculated as a difference from the same line in a gas, and put on an absolute scale by the measured Si 2p at 107.3 eV in SiH₄ (as given in Ozaki, arXiv:1607.05544, 2016). A shift uses no measured value. The valence edge of orthorhombic HfO₂ is its bulk's, at the layer's middle in the clean stack, in each functional's own bands, and a crystal's includes spin–orbit coupling. Its distance from this cell's last filled level is our DFT code's, with r²SCAN's for PBEsol. A measurement from the Fermi level is higher by that level's height over the edge. An IAO charge is an atom's charge in our DFT code's intrinsic atomic orbitals, in HSE06, without the hole. Atoms keep their numbers in the clean stack. A depth counts from the plane that divides two layers, which an interface's own atoms can lie on either side of. Interface 1 is orthorhombic HfO₂(100) under amorphous SiO₂. Interface 2 is orthorhombic HfO₂(100) over amorphous SiO₂.", "mean_lines": [{"line": "Si 2p", "layer": "amorphous SiO₂", "inner_atoms": 22, "of_which_a_hole_counts_in_the_mean": 3, "shift_eV": "the zero", "Si 2p binding energy from the valence edge of orthorhombic HfO₂, eV": {"HSE06": 100.07, "r²SCAN": 100.82, "PBEsol": 100.92}, "standard_deviation_of_their_initial_state_shifts_in_PBEsol_eV": 0.18, "slope_of_the_layer's_initial_state_shifts_along_z_in_PBEsol_eV_per_nm": -0.21, "part of the line that is screening by the other layers, in the continuum model, eV": -0.11}], "atoms_with_a_hole": [{"atom": "Si167", "place": "5.9 Å into the amorphous SiO₂ from interface 2", "bonds_angstrom": {"O228": 1.584, "O204": 1.595, "O234": 1.601, "O202": 1.614}, "iao_charge": 1.86, "Si 2p shift, eV": {"HSE06": -0.19, "r²SCAN": -0.19, "PBEsol": -0.17}, "parts_of_PBEsol's_shift_eV": {"initial_state": -0.17, "final_state": 0.0}}, {"atom": "Si173", "place": "5.9 Å into the amorphous SiO₂ from interface 2", "bonds_angstrom": {"O228": 1.583, "O221": 1.593, "O231": 1.609, "O148": 1.61}, "iao_charge": 1.86, "Si 2p shift, eV": {"HSE06": -0.01, "r²SCAN": -0.01, "PBEsol": 0.0}, "parts_of_PBEsol's_shift_eV": {"initial_state": -0.05, "final_state": 0.05}}, {"atom": "Si180", "place": "5.3 Å into the amorphous SiO₂ from interface 2", "bonds_angstrom": {"O189": 1.618, "O236": 1.62, "O207": 1.622, "O246": 1.641}, "iao_charge": 1.84, "Si 2p shift, eV": {"HSE06": 0.12, "r²SCAN": 0.1, "PBEsol": 0.11}, "parts_of_PBEsol's_shift_eV": {"initial_state": 0.16, "final_state": -0.05}}, {"atom": "Si158", "place": "0.6 Å into the amorphous SiO₂ from interface 2", "bonds_angstrom": {"O252": 1.598, "O139": 1.615, "O188": 1.62, "O201": 1.633}, "iao_charge": 1.75, "Si 2p shift, eV": {"HSE06": -0.73, "r²SCAN": -0.77, "PBEsol": -0.76}, "parts_of_PBEsol's_shift_eV": {"initial_state": -0.25, "final_state": -0.51}}], "agreement_of_the_functionals_on_those_shifts": {"margin": 0.1, "all methods": {"on_each_atom's_sign": {"agree": 2, "disagree": 0, "too_close_to_tell": 2}, "on_each_pair's_order": {"agree": 6, "disagree": 0}}, "r²SCAN against HSE06": {"on_each_atom's_sign": {"agree": 2, "disagree": 0, "too_close_to_tell": 2}, "on_each_pair's_order": {"agree": 6, "disagree": 0}, "mean_difference": -0.015, "mean_absolute_difference_as_percent_of_the_mean_size": 5.7, "mean_absolute_difference_in_changes_between_atoms_as_percent_of_their_mean_size": 5.1}, "PBEsol against HSE06": {"on_each_atom's_sign": {"agree": 3, "disagree": 0, "too_close_to_tell": 1}, "on_each_pair's_order": {"agree": 6, "disagree": 0}, "mean_difference": -0.0025, "mean_absolute_difference_as_percent_of_the_mean_size": 6.7, "mean_absolute_difference_in_changes_between_atoms_as_percent_of_their_mean_size": 6.2}}, "PBEsol's initial-state shifts of all the Si atoms, with no hole": [{"layer": "amorphous SiO₂", "bonded_to": "four O", "atoms": 36, "mean_eV": -0.07, "range_eV": [-0.6, 0.4]}, {"layer": "amorphous SiO₂", "bonded_to": "five O", "atoms": 1, "mean_eV": -0.13}], "median minutes for one hole on 32 CPUs, with each functional starting from the last one's orbitals": {"PBEsol": 5.6, "r²SCAN": 5.7, "HSE06": 37.6}, "run_times": ["single points of the ground state in VASP, in PBEsol, then r²SCAN, then HSE06 (261 atoms): 4,098 s on 32 vCPUs (Intel Xeon).", "single points with a core hole in VASP, in PBEsol, then r²SCAN, then HSE06, 4 runs (261 atoms): 2,688 to 3,398 s each on 32 vCPUs (AMD EPYC)."]}